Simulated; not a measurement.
{"formula": "Ti3Pd12Zn", "space_group": "P4/mmm", "property": "orbital make-up of the electronic states", "method": {"name": "r²SCAN, with Löwdin's projections of the states", "program": "our DFT code", "known_error": "In our tests on 61 crystals, our DFT code and VASP agreed within 0.05 eV on a centre and 1 point on a share nine times in ten, but another choice of orbitals often changes a share by 10 to 60% of itself, and typically moves a centre by 0.1 eV, or by 0.3 for an early metal's d and 0.7 for a metal's p."}, "notes": ["Our DFT code projects the states on free atoms' orbitals, made orthogonal by Löwdin's method, and our own script averages over energy, so counts and shares are approximate.", "A shell's centre is the mean energy of the middle 80% of its filled states, over all its element's atoms, and its marks are the means around their 10% and 90% points. Its count includes its share of the bonds, so a formally empty shell has one too.", "In our tests against measurement (in arXiv:1505.05245 and arXiv:2007.11150), r²SCAN put the d states of Zn and Cd 1.6 to 3.2 eV too high.", "Energies are from the Fermi level, and states are counted down to −12 eV, or −17 for Ti 3d and Zn 3d. A shell may have gaps between its marks, so its centre is a mean and needn't be a level. Weight in a distant band can pull a mark far out, and the centre too.", "Densities of states are of both spins, and are converged to about 5%, except beside narrow peaks and in dips. Those at the Fermi level are averaged over about 0.1 eV, so beside a steep edge they take in its tail.", "The rest of the states lies in shells that aren't named, such as most elements' outer s, or in no orbital, as between the atoms. Most metals' empty p shells aren't projected on, so their neighbours' counts and shares take in part of that weight."], "structure": {"cell": {"a": 3.894, "c": 15.534}, "sites": [["Ti", "1a", 0, 0, 0], ["Ti", "2g", 0, 0, 0.2563], ["Pd", "1c", 0.5, 0.5, 0], ["Pd", "1d", 0.5, 0.5, 0.5], ["Pd", "2h", 0.5, 0.5, 0.2486], ["Pd", "4i", 0, 0.5, 0.124], ["Pd", "4i", 0, 0.5, 0.3729], ["Zn", "1b", 0, 0, 0.5]], "relaxed_in": "r²SCAN", "starting_structure": "a calculated one from the Alexandria database"}, "values": {"filled_shells": {"Ti 3d": {"electrons_per_atom": 2.6, "centre_eV": -2.54, "lower_mark_eV": -4.9, "upper_mark_eV": -0.4}, "Pd 4d": {"electrons_per_atom": 9.3, "centre_eV": -3.01, "lower_mark_eV": -4.9, "upper_mark_eV": -1.0}, "Zn 3d": {"electrons_per_atom": 10.0, "centre_eV": -6.87, "lower_mark_eV": -7.0, "upper_mark_eV": -6.3}}, "states_at_the_fermi_level_per_eV_per_atom": 0.44, "mean_states_per_eV_per_atom_in_ranges_from_the_fermi_level": {"−1.5 to 0 eV": 0.98, "−0.3 to 0 eV": 0.71, "0 to 0.3 eV": 0.23, "0 to 1.5 eV": 0.85}, "shares_at_the_fermi_level_percent": {"Pd 4d": 64, "Ti 3d": 18, "the rest": 18}, "states_at_the_fermi_level_per_eV_per_atom_of_its_element": {"Ti 3d": 0.43, "Pd 4d": 0.37, "Zn 3d": 0.015}}, "ground_state": {"method": "r²SCAN", "program": "our DFT code", "energy_above_hull_meV_per_atom": 0, "magnetic_order": "none"}, "notes_on_the_results": {"notes": ["Within 1.5 eV of the Fermi level the density of states, per eV and atom and averaged over about 0.1 eV, is highest (1.93) at +1.05 eV. Within 1.5 eV of the Fermi level it is lowest (0.089) at +0.50 eV."]}, "run_times": {"this_property": ["Our DFT code, r²SCAN single point with density of states (16 atoms, 243 k-points, 1,445-point k-mesh for the density of states): 51 s on 16 vCPUs (Intel Xeon)."]}}